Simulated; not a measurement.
{"formula": "SrPb2Se3", "space_group": "Immm", "property": "effective masses", "method": {"name": "r²SCAN+rVV10 without spin–orbit coupling or phonons, as the bare bands' conductivity masses, averaged over each edge's carriers at 300 K", "program": "The DFT code and BoltzTraP2 26.3.1"}, "notes": ["A carrier's mass is the harmonic mean over directions.", "The distance to the next band is the least at one k-point, among the states within 0.1 eV of the edge.", "Spin–orbit coupling on its heavy atoms can change the masses markedly.", "Coordinates of k are in the reciprocal axes of the conventional cell.", "The remaining notes are on the crystal's structure and ground state.", "Without spin–orbit coupling, the gap in r²SCAN+rVV10 of a compound of Pb, Bi or Po can be far wider than the real one, as it is in PbTe and Bi₂Te₃.", "With spin–orbit coupling a gap in r²SCAN+rVV10 is usually too narrow, so it needn't be nearer the real one than the gap without."], "caution": "Some of these results are doubtful; see the notes after them.", "values": {"electron_mass_mₑ": 0.25, "electron_masses_by_direction_mₑ": {"along b": 0.12, "along a": 0.57, "along c": 0.6}, "electron_density_of_states_mass_mₑ": 0.65, "effective_density_of_conduction_states_at_300_K_per_cm3": 1.3e+19, "conduction_bottom_at": "zone-boundary point k = (0.5, 0.5, 0)", "distance_to_the_next_conduction_band_eV": 0.22, "hole_mass_mₑ": 0.3, "hole_masses_by_direction_mₑ": {"along b": 0.18, "along a": 0.4, "along c": 0.51}, "hole_density_of_states_mass_mₑ": 0.49, "effective_density_of_valence_states_at_300_K_per_cm3": 8.7e+18, "valence_top_at": "near k = (0, 0.57, 0.01)", "distance_to_the_next_valence_band_eV": 0.64}, "structure": {"cell": {"a": 4.371, "b": 6.17, "c": 13.135}, "sites": [["Sr", "2a", 0, 0, 0], ["Pb", "4i", 0, 0, 0.3334], ["Se", "2d", 0.5, 0, 0.5], ["Se", "4j", 0.5, 0, 0.1675]], "relaxed_in": "r²SCAN+rVV10", "starting_structure": "a calculated one from the Alexandria database"}, "ground_state": {"method": "r²SCAN+rVV10", "program": "dft", "energy_above_hull_meV_per_atom": 10, "magnetic_order": "none"}, "notes_on_the_results": {"on_the_method": {"known_error": "Spin–orbit coupling takes much of this crystal's gap, so these masses can be far off, which our tests don't cover."}}, "run_times": {"this_property": ["r²SCAN+rVV10 single point with band energies, 2 runs (6 atoms, 48 k-points): 4 s (bands at 1 k-point) and 10 s (bands at 65 k-points) on 4 vCPUs (Intel Xeon).", "r²SCAN+rVV10 single point with band energies, 5 runs (6 atoms, 48 k-points): from 5 s to 18 s (both of those: bands at 320 k-points) on 16 vCPUs, summing to 47 s.", "BoltzTraP2, band interpolation and Boltzmann transport (6 atoms, 4 bands, 816 irreducible k-points): 28 s on 4 vCPUs (Intel Xeon).", "Together these used 15 vCPU-minutes."]}}